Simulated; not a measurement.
{"material": "CoAl(110) on Ti-ended Ti₂SnC(0001) (211 MAX structure)", "family": "metal films on conducting carbides and nitrides", "design": {"metal": "CoAl(110)", "substrate": "Ti2SnC(0001):Ti"}, "interface": "CoAl(110) on Ti-ended Ti₂SnC(0001) (211 MAX structure)", "metal_structure": "caesium chloride", "model": "A clean film on a clean face, at 0 K. It is strained to a common cell with at least six of its atoms to a layer, and never to a smaller one or a multiple of that, even where the two lattices match, so it usually meets the face at many different sites. The work of adhesion is the work to part them, or twice the metal's surface energy if that is less. The contact angle follows from it by the Young–Dupré equation.", "method": "r²SCAN+rVV10 with PAW at 450 eV, in the DFT code. The learned potential PET-MAD searched for the face's reconstruction and the film's placing, and DFT relaxed the lowest that it found, with the ceramic's lower half held and the film's outer layers rigid. There is no dipole correction. Each material's crystal and surface energy, and an insulator's band edges, were calculated once beforehand, and aren't among this design's timed runs.", "check_against_measurements": {"summary": "The work of adhesion was compared with published wetting, mostly read at second hand (Samsonov 1980, Xiao 1996, Nicholas 1998, Frage 2002, and others). Nearly all is of liquid drops, whose works were divided by 0.78, the median ratio of the liquids' measured tensions to the calculated surface energies. Only six pairs on these crystals were scored, too few for a verdict. Changes between Ag, Cu, Co and Ni on TiN were 0.89 J/m² off, against 1.68 for predicting none. The one change of substrate was 2.7 J/m² off, against a single doubtful angle for Co on ZrN, so the least change is supported only for a change of metal. On TiN and TiC, Ag, Cu, Co and Sn came out 0.5 to 1.2 J/m² too high. Pairs that reacted in the laboratory or were disputed were left out, though some are allowed here, such as Co on TiC. The angle was not scored, and the height is unchecked. Those six are all on the rock salt structure. Two that were found later, Cu on Mo₂C and Ag on Ti₂SnC, were missed by 0.1 and 0.2 J/m². The second was calculated to wet fully, so its value is just twice silver's surface energy. The other structures are unchecked, as are films of Sb, Bi and compounds.", "properties": {"work of adhesion": {"bar": "missed, with an error in a change of 1.30 J/m² where at most 0.45 was allowed, on 4 independent changes where 8 were needed", "least_change_taken_as_resolved": "1.5 J/m²"}}}, "warnings": ["This face's ending names its highest atoms, or an ionic crystal's highest cation, which needn't make up its whole outer plane.", "The film is perfectly ordered, and none of its elements is let gather at a face. Its contact angle is only formal."], "work_of_adhesion_J_per_m2": 4.61, "work_to_part_J_per_m2": 4.61, "work_to_part_before_sides_relax_J_per_m2": 4.87, "work_to_part_by_PET_MAD_J_per_m2": 4.21, "given_back_as_sides_relax_J_per_m2": {"film": 0.2, "ceramic": 0.05}, "contact_angle_degrees": 43, "metal_surface_energy_J_per_m2": 2.67, "ceramic_surface_energy_mean_of_both_faces_J_per_m2": 2.21, "first_layer_above_highest_ceramic_atom_angstrom": 2.27, "first_layer_to_nearest_ceramic_atom": {"Al–Ti": {"least_angstrom": 2.69, "mean_angstrom": 2.76, "film_atoms": 4, "film_atoms_near_the_least": 4, "near_means_within_angstrom": 0.35}, "Al–C": {"least_angstrom": 3.43, "mean_angstrom": 3.59, "film_atoms": 4, "film_atoms_near_the_least": 3, "near_means_within_angstrom": 0.35}, "Al–Sn": {"least_angstrom": 7.01, "mean_angstrom": 7.04, "film_atoms": 4, "film_atoms_near_the_least": 4, "near_means_within_angstrom": 0.35}, "Co–Ti": {"least_angstrom": 2.34, "mean_angstrom": 2.43, "film_atoms": 4, "film_atoms_near_the_least": 4, "near_means_within_angstrom": 0.35}, "Co–C": {"least_angstrom": 3.56, "mean_angstrom": 3.69, "film_atoms": 4, "film_atoms_near_the_least": 4, "near_means_within_angstrom": 0.35}, "Co–Sn": {"least_angstrom": 6.89, "mean_angstrom": 6.9, "film_atoms": 4, "film_atoms_near_the_least": 4, "near_means_within_angstrom": 0.35}}, "in_the_top_angstrom_of_a_cell_of_the_bare_face": "1 Ti", "area_angstrom2": 43.1, "film_principal_strains": [-0.01, -0.03], "angle_as_laid_between_film_shortest_in_plane_bond_and_face_shortest_repeat_degrees": 25.3, "k_mesh": [5, 3, 1], "crystals": ["Ti₂SnC is indexed in P63/mmc, with a = 3.156 Å, c = 13.692 Å, as DFT relaxed it. It started from the Materials Project's entry mp-3871, which PET-MAD relaxed first.", "CoAl is indexed in Pm-3m, with a = 2.818 Å, as DFT relaxed it. It started from the Materials Project's entry mp-284, which PET-MAD relaxed first."], "structure_relaxed_by_PET_MAD": {"cell_angstrom": [[4.734, 2.733, 0.0], [-1.578, 8.2, 0.0], [0.0, 0.0, 30.987]], "elements": ["Ti", "Ti", "Ti", "Ti", "Ti", "C", "C", "C", "C", "C", "Ti", "Ti", "Ti", "Ti", "Ti", "Sn", "Sn", "Sn", "Sn", "Sn", "Ti", "Ti", "Ti", "Ti", "Ti", "C", "C", "C", "C", "C", "Ti", "Ti", "Ti", "Ti", "Ti", "Sn", "Sn", "Sn", "Sn", "Sn", "Al", "Al", "Al", "Al", "Co", "Co", "Co", "Co", "Al", "Al", "Al", "Al", "Co", "Co", "Co", "Co", "Al", "Al", "Al", "Al", "Co", "Co", "Co", "Co", "Al", "Al", "Al", "Al", "Co", "Co", "Co", "Co"], "positions_angstrom": [[-0.042, 3.665, 17.128], [1.592, 6.368, 17.162], [3.125, 9.091, 17.096], [0.006, 9.117, 17.167], [3.155, 3.591, 17.127], [0.004, 5.461, 16.004], [1.572, 8.19, 16.016], [-1.575, 8.198, 16.005], [1.574, 2.721, 16.02], [3.149, 5.459, 16.016], [1.58, 4.549, 14.899], [3.153, 7.283, 14.887], [-0.001, 7.284, 14.902], [1.576, 10.014, 14.887], [-0.0, 1.818, 14.9], [0.002, 3.635, 12.551], [1.578, 6.368, 12.551], [3.158, 9.103, 12.549], [1.578, 0.902, 12.551], [3.158, 3.636, 12.551], [1.578, 4.556, 10.214], [3.156, 7.289, 10.214], [0.0, 7.289, 10.214], [3.156, 1.822, 10.214], [0.0, 1.822, 10.214], [-0.0, 5.467, 9.098], [1.578, 8.2, 9.098], [4.734, 2.733, 9.098], [1.578, 2.733, 9.098], [3.156, 5.467, 9.098], [0.0, 3.644, 7.999], [1.578, 6.378, 7.999], [3.156, 9.111, 7.999], [1.578, 0.911, 7.999], [3.156, 3.644, 7.999], [1.583, 4.552, 5.5], [3.161, 7.286, 5.5], [0.005, 7.286, 5.5], [1.583, 10.019, 5.5], [0.005, 1.819, 5.5], [8.51, 7.623, 19.477], [6.157, 6.22, 19.475], [4.204, 9.67, 19.482], [6.518, 11.008, 19.438], [5.903, 3.849, 19.498], [8.309, 5.189, 19.365], [6.327, 8.584, 19.486], [3.951, 7.27, 19.377], [4.738, 3.144, 21.471], [7.13, 4.523, 21.461], [5.134, 7.929, 21.47], [7.52, 9.309, 21.462], [4.948, 5.549, 21.514], [7.318, 6.908, 21.515], [5.348, 10.33, 21.503], [7.709, 11.694, 21.512], [8.5, 7.593, 23.494], [6.133, 6.226, 23.494], [4.161, 9.643, 23.494], [6.528, 11.01, 23.494], [5.936, 3.835, 23.494], [8.303, 5.201, 23.494], [6.33, 8.618, 23.494], [3.963, 7.251, 23.494], [4.752, 3.151, 25.487], [7.12, 4.518, 25.487], [5.147, 7.935, 25.487], [7.514, 9.301, 25.487], [4.95, 5.543, 25.487], [7.317, 6.91, 25.487], [5.344, 10.326, 25.487], [7.711, 11.693, 25.487]]}, "structure_relaxed_by_DFT": {"cell_angstrom": [[4.734, 2.733, 0.0], [-1.578, 8.2, 0.0], [0.0, 0.0, 30.987]], "elements": ["Ti", "Ti", "Ti", "Ti", "Ti", "C", "C", "C", "C", "C", "Ti", "Ti", "Ti", "Ti", "Ti", "Sn", "Sn", "Sn", "Sn", "Sn", "Ti", "Ti", "Ti", "Ti", "Ti", "C", "C", "C", "C", "C", "Ti", "Ti", "Ti", "Ti", "Ti", "Sn", "Sn", "Sn", "Sn", "Sn", "Al", "Al", "Al", "Al", "Co", "Co", "Co", "Co", "Al", "Al", "Al", "Al", "Co", "Co", "Co", "Co", "Al", "Al", "Al", "Al", "Co", "Co", "Co", "Co", "Al", "Al", "Al", "Al", "Co", "Co", "Co", "Co"], "positions_angstrom": [[-0.054, 3.657, 17.103], [1.574, 6.354, 17.128], [3.115, 9.084, 17.045], [-0.012, 9.109, 17.129], [3.144, 3.581, 17.099], [-0.018, 5.448, 15.956], [1.567, 8.188, 15.976], [-1.598, 8.187, 15.955], [1.558, 2.725, 15.977], [3.142, 5.447, 15.976], [1.566, 4.548, 14.869], [3.134, 7.264, 14.85], [-0.008, 7.281, 14.872], [1.549, 10.009, 14.85], [-0.008, 1.81, 14.87], [-0.009, 3.634, 12.536], [1.564, 6.369, 12.536], [3.15, 9.106, 12.535], [1.566, 0.9, 12.536], [3.145, 3.64, 12.536], [1.578, 4.556, 10.214], [3.156, 7.289, 10.214], [0.0, 7.289, 10.214], [3.156, 1.822, 10.214], [0.0, 1.822, 10.214], [-0.0, 5.467, 9.098], [1.578, 8.2, 9.098], [4.734, 2.733, 9.098], [1.578, 2.733, 9.098], [3.156, 5.467, 9.098], [0.0, 3.644, 7.999], [1.578, 6.378, 7.999], [3.156, 9.111, 7.999], [1.578, 0.911, 7.999], [3.156, 3.644, 7.999], [1.583, 4.552, 5.5], [3.161, 7.286, 5.5], [0.005, 7.286, 5.5], [1.583, 10.019, 5.5], [0.005, 1.819, 5.5], [8.518, 7.629, 19.443], [6.166, 6.23, 19.439], [4.208, 9.674, 19.436], [6.528, 11.017, 19.396], [5.914, 3.86, 19.431], [8.314, 5.195, 19.32], [6.34, 8.594, 19.425], [3.957, 7.275, 19.325], [4.748, 3.152, 21.424], [7.137, 4.53, 21.416], [5.143, 7.938, 21.423], [7.528, 9.317, 21.416], [4.955, 5.559, 21.46], [7.329, 6.913, 21.46], [5.356, 10.337, 21.443], [7.718, 11.702, 21.455], [8.508, 7.601, 23.454], [6.141, 6.234, 23.454], [4.168, 9.651, 23.454], [6.535, 11.018, 23.454], [5.943, 3.843, 23.454], [8.31, 5.21, 23.454], [6.338, 8.626, 23.454], [3.971, 7.26, 23.454], [4.76, 3.16, 25.446], [7.127, 4.526, 25.446], [5.154, 7.943, 25.446], [7.521, 9.309, 25.446], [4.957, 5.551, 25.446], [7.324, 6.918, 25.446], [5.352, 10.334, 25.446], [7.719, 11.701, 25.446]]}, "notes_on_the_results": {"warnings": ["The ceramic itself would cleave for less than the work of adhesion, at 4.43 J/m²."]}, "run_times": ["search of a film's placings with PET-MAD (72 atoms): 44 s on 16 vCPUs (AMD EPYC).", "r²SCAN+rVV10 relaxation of a slab, 5 runs (32 to 72 atoms): 45 to 154 s each on 16 vCPUs (AMD EPYC, Intel Xeon)."]}